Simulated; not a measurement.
{"material": "amorphous SiO₂/largely crystalline HfO₂ with an oxide layer of 75% Tc and 25% Be", "family": "dipole layers between amorphous silica and largely crystalline hafnia", "design": {"dopant": "Be", "codopant": "Tc", "share": 75}, "added_cations_1e14_per_cm2": {"Be": 1.81, "Tc": 5.44}, "method": "Learned potentials made this structure. NEP89 quenched the two films, and PET-MAD relaxed them, and then, with every mass set to 25 u, melted the middle of the stack at 5000 K, held it at 3200 K for 4.5 ps, cooled it to 1400 K in 9 ps and then to 100 K, and relaxed it. r²SCAN at 500 eV (PAW, Γ point, dipole correction) then relaxed it for up to 12 steps, towards 0.12 eV/Å. Atoms tagged 0 stayed where the potentials put them, and those tagged 2 moved as one body. The undoped stacks' and crystalline oxides' values were calculated beforehand in the DFT code, with the same PAW files. A threshold shift is the vacuum step of a blank, which is the same stack with a layer of HfO₂, less this stack's. In trials with Tc alone, no chain of bonds joined the silica to the hafnia in 8 of 11 cells. The shift of such a cell is that of two separate faces with the oxide between them, and not of a bonded gate stack.", "check_against_measurements": "This method missed its check: for six elements, differences between mean shifts were 0.32 V off, where 0.25 was allowed and predicting no change gives 0.44. That supports a large change's direction, and not its size. The other quantities are unchecked. No measured shift was compared for Be. No measured shift was compared for Tc.", "limits": "There is no silicon channel, gate metal or fixed charge, and the layer was put at the interface by hand. The potentials have no explicit long-range electrostatics. PET-MAD's energies favour large dipoles more than r²SCAN's do, so it probably exaggerates differences between layers. The slab's free faces can set its gap. The melt's height is fixed by an assumed volume for each oxide, which the added thickness mostly repeats.", "note": "This is one small glass. Its step scatters from glass to glass by 0.6 to 1.2 V, depending on the layer, so only the mean of many is a prediction. A state's shares are as the DFT code divides it among the atoms, and another division would give other shares.", "zero_of_the_shifts": "The blank only adds HfO₂ to HfO₂, which should shift nothing, yet its vacuum step lies 0.26 ± 0.05 V from that of the stack with no layer, for an unknown cause. So the zero of these shifts is unsure by about that much, and those from the blank were mostly more negative than the measured ones.", "left_out_of_the_mean_because": "the gap was under 0.2 eV", "r2SCAN": {"vacuum_step_hafnia_less_silica_eV": -2.69, "slab_gap_eV": 0.016, "highest_filled_state_shares": {"Si": 0.04, "O": 0.95, "Hf": 0.0, "Tc": 0.0, "Be": 0.01}, "lowest_empty_state_shares": {"Si": 0.0, "O": 0.44, "Hf": 0.04, "Tc": 0.52, "Be": 0.0}, "threshold_shift_V": 0.385, "largest_force_left_eV_per_angstrom": 0.095, "dopants": {"Be": {"effective_coordination_number": 3.47, "oxygen_bond_angstrom": 1.602, "share_of_its_oxygens_on_Si": 0.43, "share_of_its_oxygens_on_Hf": 0.43}, "Tc": {"effective_coordination_number": 4.03, "oxygen_bond_angstrom": 1.74, "share_of_its_oxygens_on_Si": 0.08, "share_of_its_oxygens_on_Hf": 0.52}}, "Si_O_Si_bridges": 43, "oxygens_on_one_Si": 10, "O_O_bonds": 0}, "structure_from_the_learned_potentials": {"cell_angstrom": [10.5, 10.5, 31.0], "elements": "Si O Si Si Si O O Si O O Si O O O O O Si O Si O O O O Si O Si Si O O O O Si O O O Si Si Si O O O Si Si Si Si O Si O O O O O O Si O O Si O O O O O O O O O Si O O Si O O Hf Hf O O O O Hf O Hf O O O O O O O Hf O O O O Hf Hf O O O Hf Hf O O Hf Hf O O O Hf O O O O O O O Hf Hf O Hf O O O O O O O O Hf O Hf O Hf Hf O O Hf O Hf O Hf O Hf Hf O O O O O O Tc O O Tc O Tc O O O O O Tc Tc O O Be O Be O O O O O Tc O O", "tags": "0001010000011000011101010110001101000011101101101010110000110100111010112122212111221112112122221221222122112211222122111122111212112112212211111111111111111111111111111111111", "positions_angstrom": [[4.517, 4.554, 6.055], [3.075, 4.313, 6.748], [4.161, 9.939, 6.072], [6.894, 7.153, 10.542], [8.043, 7.101, 6.138], [4.331, 0.436, 10.078], [4.951, 3.144, 5.398], [3.866, 0.668, 8.553], [1.1, 3.578, 8.415], [8.564, 9.489, 8.503], [5.426, 1.963, 6.415], [5.385, 2.292, 11.674], [3.038, 1.348, 12.279], [9.339, 2.092, 8.143], [1.422, 2.11, 6.308], [8.844, 5.83, 5.541], [1.598, 0.598, 6.888], [2.562, 6.505, 12.8], [5.75, 3.795, 12.128], [2.503, 8.048, 14.812], [9.036, 8.365, 6.2], [2.596, 3.902, 13.016], [6.899, 2.22, 6.981], [8.264, 6.6, 12.885], [2.257, 0.732, 8.367], [3.002, 5.122, 12.016], [8.454, 8.814, 9.947], [7.51, 6.721, 7.635], [4.508, 1.939, 7.769], [8.569, 0.456, 6.246], [6.855, 8.813, 10.422], [9.906, 9.192, 12.448], [5.689, 4.797, 7.162], [1.075, 2.039, 13.891], [2.621, 10.382, 5.852], [6.006, 6.187, 7.934], [9.541, 4.578, 6.256], [8.461, 1.982, 6.762], [0.363, 6.571, 14.466], [5.913, 6.297, 9.555], [8.844, 8.088, 12.928], [9.264, 9.726, 7.036], [1.888, 2.487, 12.58], [9.551, 6.108, 15.355], [1.624, 3.633, 6.862], [3.41, 2.819, 10.036], [4.005, 1.722, 11.024], [5.227, 0.574, 5.6], [2.288, 5.073, 10.607], [0.638, 4.596, 5.997], [1.124, 2.743, 11.196], [5.017, 7.252, 7.213], [9.614, 9.459, 10.866], [1.487, 7.36, 13.624], [9.304, 4.631, 7.89], [4.519, 5.859, 5.064], [5.155, 7.275, 5.587], [0.322, 10.137, 7.081], [4.336, 5.851, 14.863], [0.115, 10.181, 15.82], [6.736, 7.377, 5.203], [9.224, 5.528, 12.133], [4.384, 8.617, 5.165], [4.37, 9.854, 7.711], [8.486, 7.164, 10.045], [9.462, 3.678, 10.246], [8.776, 4.039, 11.657], [8.979, 3.137, 5.74], [6.825, 6.693, 12.103], [10.008, 3.449, 8.775], [4.653, 4.96, 11.941], [4.833, 0.902, 14.56], [3.668, 2.908, 24.416], [8.666, 6.641, 18.385], [8.912, 1.497, 23.931], [3.671, 1.535, 25.89], [1.921, 4.026, 24.114], [9.572, 2.006, 16.165], [0.17, 2.911, 24.411], [1.969, 8.023, 20.199], [0.118, 9.354, 20.545], [7.156, 4.125, 11.422], [5.417, 1.497, 23.93], [3.666, 6.795, 25.861], [8.19, 6.137, 14.435], [1.986, 10.456, 20.534], [7.197, 7.596, 22.189], [1.924, 9.282, 24.102], [7.217, 3.758, 19.909], [3.485, 9.679, 18.386], [7.169, 4.356, 25.935], [4.521, 10.343, 20.881], [3.666, 4.353, 25.936], [0.172, 8.166, 24.382], [5.417, 5.504, 25.5], [8.917, 4.023, 24.119], [8.482, 0.275, 17.699], [3.675, 9.592, 25.92], [8.922, 0.241, 25.508], [5.729, 1.344, 21.747], [5.417, 4.023, 24.124], [0.171, 4.356, 25.929], [7.172, 8.162, 24.386], [1.638, 1.522, 21.887], [0.168, 6.795, 25.854], [5.414, 6.75, 23.908], [7.189, 2.79, 22.245], [8.77, 1.252, 21.865], [5.426, 9.28, 24.105], [1.921, 6.755, 23.904], [3.184, 5.19, 19.497], [5.004, 3.068, 20.22], [7.166, 1.538, 25.892], [0.173, 9.593, 25.92], [0.171, 1.537, 25.881], [9.137, 6.515, 21.763], [3.673, 8.163, 24.384], [7.166, 6.796, 25.863], [5.461, 6.316, 18.569], [0.385, 5.511, 21.694], [6.849, 7.579, 18.329], [7.479, 1.274, 14.416], [8.913, 6.752, 23.905], [7.176, 9.592, 25.926], [2.103, 3.016, 20.379], [4.231, 7.385, 17.1], [0.253, 8.017, 22.242], [1.92, 5.504, 25.493], [5.977, 3.573, 13.79], [7.166, 2.909, 24.417], [8.254, 5.007, 20.962], [5.398, 6.936, 21.795], [8.919, 5.503, 25.495], [9.276, 0.365, 20.087], [3.661, 7.904, 22.308], [5.424, 0.241, 25.509], [1.925, 1.499, 23.929], [9.688, 1.732, 14.172], [8.921, 9.28, 24.103], [1.924, 0.241, 25.506], [3.597, 3.056, 15.384], [1.867, 6.709, 21.826], [10.133, 3.52, 17.489], [7.023, 1.595, 20.091], [0.884, 8.554, 12.737], [9.038, 3.006, 12.847], [4.549, 4.701, 17.422], [9.354, 7.681, 20.068], [9.319, 7.118, 16.604], [3.541, 3.974, 20.66], [6.112, 2.444, 16.445], [0.645, 1.553, 18.026], [6.016, 2.055, 14.803], [0.076, 0.123, 22.149], [3.427, 9.26, 19.972], [9.74, 4.596, 15.861], [9.661, 0.026, 13.25], [5.662, 5.474, 20.481], [3.645, 2.388, 22.263], [3.443, 5.149, 22.034], [10.191, 0.245, 17.351], [4.11, 7.424, 15.359], [9.92, 5.146, 18.573], [4.657, 7.809, 19.97], [8.258, 1.224, 19.122], [0.055, 2.629, 22.264], [2.079, 3.57, 10.22], [5.355, 8.339, 14.738], [1.731, 3.958, 17.233], [0.277, 9.438, 18.386], [7.179, 0.132, 22.269], [3.625, 2.084, 17.95], [3.384, 3.45, 17.001], [7.116, 5.077, 18.367], [8.693, 2.777, 18.838]]}, "structure_after_r2SCAN": {"cell_angstrom": [10.5, 10.5, 31.0], "elements": "Si O Si Si Si O O Si O O Si O O O O O Si O Si O O O O Si O Si Si O O O O Si O O O Si Si Si O O O Si Si Si Si O Si O O O O O O Si O O Si O O O O O O O O O Si O O Si O O Hf Hf O O O O Hf O Hf O O O O O O O Hf O O O O Hf Hf O O O Hf Hf O O Hf Hf O O O Hf O O O O O O O Hf Hf O Hf O O O O O O O O Hf O Hf O Hf Hf O O Hf O Hf O Hf O Hf Hf O O O O O O Tc O O Tc O Tc O O O O O Tc Tc O O Be O Be O O O O O Tc O O", "tags": "0001010000011000011101010110001101000011101101101010110000110100111010112122212111221112112122221221222122112211222122111122111212112112212211111111111111111111111111111111111", "positions_angstrom": [[4.517, 4.554, 6.055], [3.075, 4.313, 6.748], [4.161, 9.939, 6.072], [6.978, 7.131, 10.543], [8.043, 7.101, 6.138], [4.342, 0.42, 10.08], [4.951, 3.144, 5.398], [3.866, 0.668, 8.553], [1.1, 3.578, 8.415], [8.564, 9.489, 8.503], [5.426, 1.963, 6.415], [5.497, 2.311, 11.571], [3.211, 1.374, 12.358], [9.339, 2.092, 8.143], [1.422, 2.11, 6.308], [8.844, 5.83, 5.541], [1.598, 0.598, 6.888], [2.702, 6.49, 12.852], [5.884, 3.775, 12.115], [2.688, 8.068, 14.831], [9.036, 8.365, 6.2], [2.729, 3.912, 13.109], [6.899, 2.22, 6.981], [8.397, 6.606, 12.895], [2.257, 0.732, 8.367], [3.133, 5.11, 12.087], [8.532, 8.788, 9.937], [7.51, 6.721, 7.635], [4.508, 1.939, 7.769], [8.569, 0.456, 6.246], [6.951, 8.79, 10.47], [10.051, 9.174, 12.416], [5.689, 4.797, 7.162], [1.234, 2.018, 14.018], [2.621, 10.382, 5.852], [6.006, 6.187, 7.934], [9.541, 4.578, 6.256], [8.461, 1.982, 6.762], [0.518, 6.619, 14.531], [5.96, 6.296, 9.573], [8.981, 8.094, 12.936], [9.264, 9.726, 7.036], [2.055, 2.477, 12.726], [9.695, 6.13, 15.386], [1.624, 3.633, 6.862], [3.4, 2.765, 10.054], [4.095, 1.702, 11.032], [5.227, 0.574, 5.6], [2.372, 5.026, 10.69], [0.638, 4.596, 5.997], [1.25, 2.701, 11.333], [5.017, 7.252, 7.213], [9.733, 9.402, 10.835], [1.641, 7.378, 13.662], [9.304, 4.631, 7.89], [4.519, 5.859, 5.064], [5.155, 7.275, 5.587], [0.322, 10.137, 7.081], [4.768, 6.142, 14.758], [0.173, 10.146, 15.862], [6.736, 7.377, 5.203], [9.366, 5.528, 12.155], [4.384, 8.617, 5.165], [4.37, 9.854, 7.711], [8.561, 7.134, 10.023], [9.61, 3.654, 10.295], [8.92, 4.034, 11.7], [8.979, 3.137, 5.74], [6.96, 6.669, 12.114], [10.008, 3.449, 8.775], [4.771, 4.928, 11.952], [4.979, 0.907, 14.668], [3.802, 2.951, 24.527], [8.85, 6.645, 18.458], [9.045, 1.54, 24.042], [3.804, 1.579, 26.001], [2.055, 4.069, 24.225], [9.703, 1.998, 16.206], [0.303, 2.954, 24.522], [2.12, 8.032, 20.284], [0.256, 9.405, 20.589], [7.306, 4.103, 11.454], [5.551, 1.54, 24.041], [3.8, 6.839, 25.972], [8.344, 6.16, 14.454], [2.157, 10.458, 20.691], [7.316, 7.594, 22.282], [2.057, 9.326, 24.213], [7.401, 3.811, 19.97], [3.634, 9.712, 18.521], [7.303, 4.4, 26.046], [4.695, 10.372, 20.993], [3.799, 4.397, 26.047], [0.306, 8.209, 24.493], [5.551, 5.547, 25.611], [9.051, 4.066, 24.23], [8.629, 0.323, 17.816], [3.808, 9.635, 26.031], [9.056, 0.284, 25.619], [5.898, 1.381, 21.863], [5.55, 4.067, 24.235], [0.305, 4.399, 26.04], [7.305, 8.206, 24.497], [1.759, 1.538, 22.011], [0.302, 6.839, 25.965], [5.548, 6.794, 24.019], [7.326, 2.843, 22.376], [8.92, 1.31, 21.959], [5.56, 9.324, 24.216], [2.055, 6.799, 24.015], [3.43, 5.021, 19.451], [5.182, 3.061, 20.348], [7.3, 1.581, 26.002], [0.307, 9.637, 26.031], [0.305, 1.58, 25.992], [9.277, 6.583, 21.856], [3.807, 8.206, 24.495], [7.3, 6.839, 25.974], [5.652, 6.369, 18.603], [0.52, 5.567, 21.811], [7.039, 7.629, 18.444], [7.638, 1.212, 14.415], [9.047, 6.795, 24.016], [7.309, 9.636, 26.036], [2.23, 2.985, 20.472], [4.446, 7.495, 17.128], [0.386, 8.075, 22.343], [2.054, 5.547, 25.604], [6.109, 3.51, 13.767], [7.3, 2.953, 24.528], [8.441, 5.08, 20.991], [5.526, 6.931, 21.875], [9.052, 5.547, 25.606], [9.44, 0.422, 20.182], [3.803, 7.954, 22.397], [5.558, 0.285, 25.62], [2.058, 1.543, 24.04], [9.828, 1.694, 14.194], [9.055, 9.324, 24.214], [2.058, 0.285, 25.617], [3.778, 3.09, 15.418], [1.983, 6.778, 21.945], [10.313, 3.55, 17.511], [7.242, 1.658, 20.24], [1.031, 8.534, 12.732], [9.206, 3.012, 12.899], [4.743, 4.86, 17.316], [9.527, 7.716, 20.149], [9.434, 7.113, 16.656], [3.677, 3.923, 20.735], [6.347, 2.512, 16.44], [0.83, 1.629, 18.008], [6.197, 2.032, 14.832], [0.203, 0.162, 22.247], [3.59, 9.274, 20.101], [9.91, 4.617, 15.886], [9.857, 0.035, 13.196], [5.84, 5.508, 20.525], [3.773, 2.471, 22.366], [3.575, 5.204, 22.018], [10.32, 0.32, 17.364], [4.356, 7.626, 15.385], [10.123, 5.166, 18.611], [4.789, 7.807, 20.051], [8.446, 1.285, 19.21], [0.198, 2.669, 22.37], [2.109, 3.553, 10.286], [5.485, 8.729, 14.853], [1.912, 4.064, 17.219], [0.448, 9.566, 18.48], [7.332, 0.173, 22.386], [3.861, 2.265, 18.019], [3.575, 3.576, 17.006], [7.286, 5.104, 18.405], [8.856, 2.828, 18.886]]}, "run_times": ["melt and quench of 2 cells with the learned potential PET-MAD, 64 runs (175 atoms): 2,237 to 7,540 s each on 4 vCPUs (AMD EPYC, Intel Xeon).", "r²SCAN relaxation, 126 runs (175 atoms): 213 to 1,659 s each on 16 vCPUs (AMD EPYC, Intel Xeon).", "HSE06 single point, 3 runs (175 atoms): 982 to 1,616 s each on 16 vCPUs (AMD EPYC, Intel Xeon)."]}